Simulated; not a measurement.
{"formula": "LaCu2Al4", "space_group": "Pnma", "property": "Bader charges", "method": {"name": "r²SCAN, with Bader's analysis of the density", "program": "our DFT code", "known_error": "In our tests on over 100 crystals, our DFT code's and VASP's mean charges of an element differed by 0.01 e in the median, and by about 0.3 e at most, in perchlorates, where our DFT code's match a calculation with all the electrons."}, "notes": ["Sites are numbered by element in the order of the structure's list, and are given only where an element's atoms differ by 0.05 e or more.", "A Bader charge is not an oxidation state: in a salt it's usually smaller, and in an alloy it also counts how the atoms share the space.", "Our own script averages the atoms' charges, and gives any maximum of the density on a bond between two like atoms of a non-metal or metalloid to those atoms.", "Electrons between the atoms, as in an electride, count as an atom's unless the density has a maximum there."], "structure": {"cell": {"a": 16.992, "b": 4.114, "c": 7.108}, "sites": [["La", "4c", 0.1154, 0.25, 0.0073], ["Cu", "4c", 0.2387, 0.25, 0.5243], ["Cu", "4c", 0.4603, 0.25, 0.8308], ["Al", "4c", 0.0969, 0.25, 0.5022], ["Al", "4c", 0.3008, 0.25, 0.2085], ["Al", "4c", 0.3092, 0.25, 0.8308], ["Al", "4c", 0.4627, 0.25, 0.2152]], "relaxed_in": "r²SCAN", "starting_structure": "a calculated one from the Alexandria database"}, "values": {"mean_charges_e": {"La": 1.37, "Cu": -2.29, "Al": 0.8}, "charges_of_unlike_sites_e": {"Cu1": -2.62, "Cu2": -1.96, "Al1": 1.03, "Al2": 0.83, "Al3": 1.06, "Al4": 0.28}, "mean_basin_volumes_Å3": {"La": 23.2, "Cu": 24.4, "Al": 13.1}}, "ground_state": {"method": "r²SCAN", "program": "our DFT code", "energy_above_hull_meV_per_atom": 16, "magnetic_order": "none"}, "run_times": {"this_property": ["Our DFT code, r²SCAN single point with Bader charges (28 atoms, 180 k-points): 47 s on 16 vCPUs (AMD EPYC)."]}}